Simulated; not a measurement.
{"formula": "TlCu2SnF8", "space_group": "P-1", "property": "band gap", "method": {"name": "HSE06, without phonons or spin–orbit coupling, but for the values that name the coupling", "program": "dft", "known_error": "In our tests on 44 magnetic insulators of 3d metals, HSE06 missed the measured gap, mostly an edge of absorption, by 0.7 eV on average, and was usually too wide."}, "notes": ["The least direct gap is taken within one spin.", "HSE06's band edges were sought on its k-mesh, at points where the ground state's bands lie at or near their edges, and where its own levels pointed to a narrower gap. So a place that symmetry doesn't fix is usually taken from those bands, and is only rough.", "That is with the moments along c, and is only an estimate, since a magnet's band edges may be other states in the two methods.", "Coordinates of k are in the reciprocal axes of the conventional cell.", "The remaining notes are on the crystal's structure and ground state.", "r²SCAN can choose the wrong magnetic order, or give one to a crystal that really has none."], "caution": "The crystal's structure or ground state is in some doubt; see the notes after the results.", "values": {"band_gap_eV": 0.52, "gap_type": "indirect", "valence_top_at": "zone-boundary point k = (0.5, 0, 0)", "conduction_bottom_at": "zone-boundary point k = (0.5, 0.5, 0)", "least_direct_gap_eV": 0.57, "least_direct_gap_at": "near k = (0.24, 0.35, −0.2)", "band_gap_with_spin_orbit_eV": 0.52, "sizes_of_the_largest_moments_within_atomic_spheres_μB": {"Cu": 0.43}}, "structure": {"cell": {"a": 4.933, "b": 5.298, "c": 7.886, "alpha": 71.54, "beta": 73.7, "gamma": 72.8}, "sites": [["Tl", "1a", 0, 0, 0], ["Cu", "2i", 0.41, 0.4924, 0.206], ["Sn", "1b", 0, 0, 0.5], ["F", "2i", 0.1784, 0.7676, 0.7085], ["F", "2i", 0.3009, 0.8006, 0.3304], ["F", "2i", 0.239, 0.2677, 0.4458], ["F", "2i", 0.4008, 0.2974, 0.0288]], "relaxed_in": "r²SCAN", "starting_structure": "a calculated one from the Alexandria database"}, "ground_state": {"method": "r²SCAN", "program": "dft", "energy_above_hull_meV_per_atom": 79, "band_gap_eV": 0.05, "band_gap_with_spin_orbit_eV": 0.06, "magnetic_order": "ferromagnetic", "kind_of_order_is_decided_in_this_method": false}, "notes_on_the_results": {"notes": ["Both edges belong to the minority spin.", "Spin–orbit coupling doesn't change the gap in r²SCAN on this structure, and so is taken not to change HSE06's.", "The coupling changes the ground state's gap by at most a third, and on average narrows its direct gaps by under a third of the least one, so the bands are taken not to be inverted by it.", "The remaining notes are on the crystal's structure and ground state.", "The magnetic order is undecided, since the lowest states are too close to rank with confidence."]}, "run_times": {"this_property": ["HSE06 single point with band energies, 3 runs (12 atoms, 60 k-points, spin-polarised): from 69 s (bands at 14 k-points) to 1.9 min (bands at 8 k-points) on 16 vCPUs (Intel Xeon), summing to 4.3 min.", "PBEsol+U single point, 2 runs (12 atoms, 18 k-points, spin-polarised): 11 to 13 s each on 4 vCPUs (Intel Xeon).", "PBEsol+U search for the lowest filling of the orbitals (12 atoms, 18 k-points, spin-polarised, light settings): 14 s on 4 vCPUs (Intel Xeon).", "Together these used 72 vCPU-minutes."]}}